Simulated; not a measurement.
{"formula": "CuZnCr4Se8", "space_group": "F-43m", "property": "magnetic ground state among collinear orders", "method": {"name": "r²SCAN", "program": "dft", "known_error": "On metals of V to Ni other than oxides and halides in our tests, it told rightly whether a magnet has a net moment or is an antiferromagnet in 82 of 96, made strong magnets' net moments 14% too large on average, and gave moments to 13 of 22 that have no magnetic order. Its competing phases and elements may have used one too. Put on one zero, their energies agreed within 0.13 meV per atom in nine of ten, but about one magnetic run in fifty ended in another state."}, "notes": ["The moments are spins alone, and a site's is that within a sphere whose radius is about 0.4 of its atom's shortest bond.", "A label such as Se1 counts that element's sites, in the structure's order.", "The polarisation is averaged over about 0.1 eV.", "Moments that are too large can reverse the polarisation's sign, as they do in iron.", "In our tests r²SCAN made most magnetic metals' net moments too large, a few by over half. A weak moment can be several times too large, and even a large one may not be real.", "Without a U, r²SCAN can turn an insulating sulfide or selenide with moments into a metal, as r²SCAN did GaV₄S₈ in our tests, though most such metals had no gap in HSE06 either."], "caution": "Some of these results are doubtful; see the notes after them.", "structure": {"cell": {"a": 10.459}, "sites": [["Cu", "4a", 0, 0, 0], ["Zn", "4c", 0.25, 0.25, 0.25], ["Cr", "16e", 0.6265, 0.6265, 0.6265], ["Se", "16e", 0.3843, 0.3843, 0.3843], ["Se", "16e", 0.8677, 0.8677, 0.8677]], "relaxed_in": "r²SCAN", "starting_structure": "a calculated one from the Materials Project"}, "values": {"magnetic_order": "ferromagnetic", "kind_of_order_is_decided_in_this_method": true, "net_moment_μB_per_formula_unit": 11.16, "magnetisation_T": 0.45, "site_moments_μB": {"Cu": -0.16, "Cr": 2.9, "Se1": -0.12, "Se2": -0.14}, "spin_polarisation_at_fermi_level_percent": 69, "list_of_orders": [{"order": "parallel spins", "energy_meV_per_magnetic_atom": 0}, {"order": "spins opposed in half of the Cr–Cr pairs at 3.65 Å, none at 3.74 Å and half at 6.40 Å", "energy_meV_per_magnetic_atom": 23}, {"order": "spins opposed in none of the Cr–Cr pairs at 3.65 Å, 2/3 at 3.74 Å and 2/3 at 6.40 Å", "energy_meV_per_magnetic_atom": 27}, {"order": "spins opposed in 2/3 of the Cr–Cr pairs at 3.65 Å, none at 3.74 Å and 2/3 at 6.40 Å", "energy_meV_per_magnetic_atom": 29}]}, "measured": ["Measured on Cu0.5Zn0.5Cr2Se4 (alloy, Fd-3m): ordered moment 2.49 μB (for Cr, low-temperature neutron diffraction)."], "ground_state": {"method": "r²SCAN", "program": "dft", "energy_above_hull_meV_per_atom": 5}, "notes_on_the_results": {"notes": ["By their coarse meshes of k-points, the list's energies can be several meV off.", "This is the lowest state found from seven collinear starts. The list's distances and energies, per Cr, are from rougher runs with fewer k-points, on the structure relaxed from parallel spins. With the two compared states relaxed and with the full k-points, the best other state lies 21 meV per Cr higher. The list leaves out further states, from +51 up.", "The ground state's Fermi level lies about 0.3 eV below a gap of about 0.6 eV, with 1 hole between them for every 14 atoms. It isn't a half-metal: the minority spin has a gap of 0.73 eV, but the Fermi level lies 0.17 eV below it."]}}